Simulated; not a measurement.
{"formula": "U2Rh2Sn", "space_group": "P4/mbm", "property": "Bader charges", "method": {"name": "r²SCAN, with Bader's analysis of the density", "program": "our DFT code", "known_error": "In our tests on over 100 crystals, our DFT code's and VASP's mean charges of an element differed by 0.01 e in the median, and by about 0.3 e at most, in perchlorates, where our DFT code's match a calculation with all the electrons."}, "notes": ["A Bader charge is not an oxidation state: in a salt it's usually smaller, and in an alloy it also counts how the atoms share the space.", "Our own script averages the atoms' charges, and gives any maximum of the density on a bond between two like atoms of a non-metal or metalloid to those atoms.", "Electrons between the atoms, as in an electride, count as an atom's unless the density has a maximum there.", "The values leave out spin–orbit coupling.", "The remaining notes are on the crystal's structure and ground state.", "A partly filled 5f shell has several states in r²SCAN, and a calculation can end in one that is up to 0.1 eV per atom above the lowest, with another gap and another ranking of the magnetic orders. In our tests, r²SCAN's volumes for metals with moments on uranium ran from 4% too small to 7% too large.", "DFT can miss strong correlation in the 5f bands of uranium, so the real states at the Fermi level may be quite different.", "r²SCAN can give a metal moments that are too large, or that the real one lacks, and can choose the wrong order."], "caution": "The crystal's structure or ground state is in some doubt; see the notes after the results.", "values": {"mean_charges_e": {"U": 1.39, "Rh": -1.2, "Sn": -0.37}, "mean_basin_volumes_Å3": {"U": 20.4, "Rh": 20.3, "Sn": 24.0}}, "structure": {"cell": {"a": 7.573, "c": 3.675}, "sites": [["U", "4g", 0.1728, 0.6728, 0], ["Rh", "4h", 0.3647, 0.8647, 0.5], ["Sn", "2b", 0, 0, 0.5]], "relaxed_in": "r²SCAN", "starting_structure": "a calculated one from the Materials Project"}, "ground_state": {"method": "r²SCAN", "program": "our DFT code", "energy_above_hull_meV_per_atom": 32, "magnetic_order": "antiferromagnetic", "kind_of_order_is_decided_in_this_method": false}, "notes_on_the_results": {"notes": ["The remaining notes are on the crystal's structure and ground state.", "The ground state's moments on uranium are the spins alone, without the orbital moments that spin–orbit coupling brings. The real moments on uranium, and their order, may be quite different, and in many such metals they vanish.", "The magnetic order is undecided, since the lowest states are too close to rank with confidence."]}, "run_times": {"this_property": ["Our DFT code, r²SCAN single point with Bader charges (20 atoms, 256 k-points, spin-polarised): 2.4 min on 16 vCPUs (AMD EPYC)."]}}